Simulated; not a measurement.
{"subject": "Diffusion of one Pd adatom on two layers of pseudomorphic Pd on Cu(100)", "series": ["Adatoms on two layers of pseudomorphic Pd on Cu(100), in which the adatom changes", "Pd adatoms on Cu(100), with a pseudomorphic cap beneath them, in which the cap changes"], "substrate": "The cell has Cu₆₄Pd₃₂ and one adatom, in 10.07 × 10.07 Å at 90°, and is 24.4 Å high. It was cut from the fcc crystal (a = 3.561 Å in r²SCAN+rVV10), with close-packed rows along x, and its lowest 32 atoms are held. The added element's arrangement is a chosen model, begun on the sites that continue the metal's own stacking, and wasn't compared with others, such as mixed, clustered or misfitted ones. The clean slab was relaxed in each semilocal method, also from one random shake, which found nothing lower by over 0.02 eV. The lowest site's slab was also relaxed without its adatom. It ended under that clean slab, by 1.98 eV in r²SCAN+rVV10 (with atoms moved by up to 1.3 Å), 1.91 eV in PBEsol (with atoms moved by up to 1.3 Å) and 1.30 eV in RPBE (with atoms moved by up to 1.4 Å). So there adsorption energies count from that reconstructed layer, which this cell's size may select, and whose arrangement the site may or may not share. The clean surface's other values, the changes from it and the names of places are of the first structure. No other reconstruction was tried, whatever the real face does.", "method": {"r²SCAN+rVV10": "Plane-wave PAW in the DFT code, with a cutoff of 450 eV (the middle of a smooth one), 3 × 3 k-points centred on Γ, Gaussian smearing of 0.15 eV extrapolated to zero, and a dipole correction. Spin is collinear, with a free moment. Each site and saddle is converged to 0.03 eV/Å on DFT's own forces, and each saddle's DFT curvature along its path is negative or nearly zero, unless a doubt says otherwise. Forces had an SCF tolerance of 1e-6 eV an atom, which is looser than the default. Each energy had the default, and the program's search for lower electronic states.", "PBEsol": "Converged in the same way at its own lattice constant (+0.1%), with a cutoff of 420 eV. Its points began at r²SCAN+rVV10's, and it had no search of its own for other sites or paths.", "RPBE": "Converged in the same way at its own lattice constant (+3.2%), with a cutoff of 420 eV. Its points began at r²SCAN+rVV10's, and it had no search of its own for other sites or paths.", "search": "The learned potential PET-MAD-S v1.6.0, corrected to this case's 269 r²SCAN+rVV10 points, proposed the structures. From 5 unlike places it found 38 sites and traced 60 paths between sites, and 6 exchanges with one surface atom, of which DFT followed the lowest if it came within about 0.6 eV of the hops. Every energy here is DFT's, but which sites a saddle joins, and the stability of each point in other directions, rest on that corrected potential.", "left_out": "The energies have no zero-point or thermal part, and no spin–orbit coupling. The cell is neutral, and the surface has no defects but those named."}, "known_errors": ["No measurement on a strained, capped, alloyed or partly covered metal was compared. Against 87 measured barriers on flat faces, mostly of metals, r²SCAN+rVV10's median error is 26% (0.08 eV), more often too high than too low, which misses our mark of 20%. Between cases that share an adatom or a substrate and differ by over 0.1 eV, it has the right order in 169 of 186 pairs, with a mean error of 47% of the mean difference. The measurements have errors too, and those of different laboratories sometimes differ severalfold. On the 67 that all three have, the median errors are 25% in r²SCAN+rVV10, 26% in PBEsol and 19% in RPBE.", "Against 26 measured adsorption energies of metal atoms, nearly all on metals, r²SCAN+rVV10's median error is 26% (0.53 eV; always guessing the measured median gives 15%), and it binds too strongly in 21. That misses our mark of 10%.", "A harder search from other starts, begun on another potential, was made for 24 random cases of this sort. It changed none of 31 barriers by over 0.03 eV, and 2 more had a value in only one of the searches. Rearranged structures are only met by chance, and it met one over 0.1 eV below the usual search's lowest in 1 of those cases. In one its lowest site was 1.6 eV (20%) higher.", "In 15 random cases on flat metals, two more layers with a finer k-mesh and more vacuum changed barriers by a mean of 0.01 eV (2% of their mean size) and at most 0.03 eV, and adsorption energies by a mean of 0.04 eV (1% or less of their mean size) and at most 0.14 eV. In 1 case the larger cell gave no barrier. In one more the two cells' lowest sites were unlike structures, 2.8 eV apart.", "In 11 random cases on flat metals, a wider cell changed barriers by a mean of 0.01 eV (3% of their mean size) and at most 0.07 eV, and adsorption energies by a mean of 0.04 eV (1% of their mean size) and at most 0.11 eV. In one more the two cells' lowest sites were unlike structures, 1.1 eV apart."], "meanings": "An adsorption energy is from the clean slab and the free atom, and is negative where the atom binds. A barrier for hopping is the highest saddle on the lowest route that was found from the adatom's lowest site to a copy of it, less that site's energy. A structure counts as rearranged, and not as a site, if an atom of the slab has left its place, or if the adatom lies over 2 Å below where it would touch the slab from above (by covalent radii).", "doubts": ["Some of these results are doubtful; see the notes after them."], "energies_eV": {"barrier for hopping, in the easiest direction": {"r²SCAN+rVV10": 0.468, "PBEsol": 0.556, "RPBE": 0.453}, "adsorption energy": {"r²SCAN+rVV10": -3.477, "PBEsol": -3.494, "RPBE": -2.429}}, "not_found": ["The barrier for hopping in any other direction isn't given in r²SCAN+rVV10, PBEsol and RPBE, as r²SCAN+rVV10's lowest route is at its top mostly a shift of the whole reconstructed layer, and not a move of the adatom. That route's top lies 0.58, 0.66 and 0.55 eV above the site.", "r²SCAN+rVV10 has no barrier for exchange with a surface atom, as its search was stopped before it had converged both the site and the saddle."], "agreement_between_methods": ["The barrier for hopping spans 0.103 eV among these 3 methods, or 21% of their mean size.", "The adsorption energy spans 1.065 eV among these 3 methods, or 34% of their mean size.", "They agree on the sign of each energy that more than one of them gives."], "rates_per_second": {"about": "At 25, 100, 250 and 400 °C, for crossing one copy of that saddle from the site that its barrier counts from, by transition-state theory with no tunnelling or recrossing. Every method takes r²SCAN+rVV10's prefactors, which treat the adatom alone, on a held slab, as a quantum harmonic oscillator. The prefactors haven't been checked against measurements, and an error of 0.1 eV in a barrier changes a rate 49-fold at 25 °C and 5.6-fold at 400 °C.", "hopping, in the easiest direction": {"prefactor": "2.3e12, 2.3e12, 2.3e12, 2.3e12 (from vibrations of 2.6, 2.7 and 4.5 THz at the site, and 2.8 and 4.7 THz across the saddle)", "r²SCAN+rVV10": "2.9e4, 1.1e6, 7.2e7, 7.3e8", "PBEsol": "9.3e2, 7.2e4, 1.0e7, 1.6e8", "RPBE": "5.1e4, 1.8e6, 1.0e8, 9.4e8", "fastest_over_slowest": "55, 25, 9.8, 5.9"}}, "routes_in_r²SCAN+rVV10": {"barrier for hopping, in the easiest direction": "On the corrected potential the route has 1 move, of 2.5 Å, and advances by (2.5, 0.0) Å."}, "sites_and_saddles_in_r²SCAN+rVV10": {"lowest site": {"nearest_neighbours_A": "4 Pd at 2.63", "height_over_the_clean_slab's_outermost_atom_A": 1.82, "most_displaced_atom_of_the_slab": "Pd, by 1.30 Å, with its neighbours 2 Pd at 2.52, 2 Cu at 2.60, 4 Pd at 2.74, 1 Pd at 2.81, 3 Pd at 2.82 Å", "adatom's_Bader_charge_e": 0.04, "adatom's_Hirshfeld_moment_muB": 0.09, "cell's_moment_muB": 0.34, "change_in_the_work_function_eV": -0.32, "atoms_around_the_adatom_A": "Pd 0.00 0.00 0.00; Pd -1.28 -1.35 -1.86; Pd 1.28 1.35 -1.86; Pd -1.28 1.35 -1.86; Pd 1.28 -1.35 -1.86; Pd 0.00 0.00 -4.01; Pd 0.00 3.72 -1.52; Pd 0.00 -3.72 -1.52"}, "saddle of the hop in the easiest direction": {"energy_over_the_lowest_site_eV": 0.468, "nearest_neighbours_A": "2 Pd at 2.52", "height_over_the_clean_slab's_outermost_atom_A": 1.91, "most_displaced_atom_of_the_slab": "Pd, by 1.30 Å, with its neighbours 2 Pd at 2.52, 2 Cu at 2.60, 4 Pd at 2.75, 3 Pd at 2.81, 1 Pd at 2.82 Å", "adatom's_Bader_charge_e": 0.06, "adatom's_Hirshfeld_moment_muB": 0.26, "cell's_moment_muB": 0.83, "change_in_the_work_function_eV": -0.31, "adatom's_rough_share_of_the_motion_along_the_path": 0.94, "atoms_around_the_adatom_A": "Pd 0.00 0.00 0.00; Pd 0.00 1.40 -2.09; Pd 0.00 -1.40 -2.09; Pd 2.51 -1.30 -1.84; Pd -2.50 1.31 -1.84; Pd -2.51 -1.30 -1.84; Pd 2.51 1.30 -1.84"}, "saddle of the hop in another direction, whose barrier isn't given": {"energy_over_the_lowest_site_eV": 0.576, "nearest_neighbours_A": "1 Pd at 2.62, 3 Pd at 2.63", "height_over_the_clean_slab's_outermost_atom_A": 1.93, "most_displaced_atom_of_the_slab": "Pd, by 0.71 Å", "adatom's_Bader_charge_e": 0.03, "adatom's_Hirshfeld_moment_muB": 0.0, "change_in_the_work_function_eV": -0.32, "adatom's_rough_share_of_the_motion_along_the_path": 0.0, "atoms_around_the_adatom_A": "Pd 0.00 0.00 0.00; Pd 1.52 -1.03 -1.88; Pd -1.04 -1.64 -1.77; Pd -1.62 0.94 -1.84; Pd 0.99 1.54 -1.89; Pd -1.00 3.42 -1.78; Pd 3.47 0.77 -1.80; Pd -3.54 -0.97 -1.67; Pd -0.18 0.00 -4.04; Pd 0.93 -3.52 -1.84"}, "other site 1": {"energy_over_the_lowest_site_eV": 0.0, "nearest_neighbours_A": "4 Pd at 2.63", "height_over_the_clean_slab's_outermost_atom_A": 1.82, "most_displaced_atom_of_the_slab": "Pd, by 1.30 Å, with its neighbours 2 Pd at 2.52, 2 Cu at 2.60, 1 Pd at 2.73, 3 Pd at 2.74, 1 Pd at 2.81, 3 Pd at 2.82 Å", "adatom's_Bader_charge_e": 0.04, "adatom's_Hirshfeld_moment_muB": 0.08, "cell's_moment_muB": 0.32, "change_in_the_work_function_eV": -0.32, "atoms_around_the_adatom_A": "Pd 0.00 0.00 0.00; Pd 1.27 -1.35 -1.86; Pd -1.27 1.35 -1.86; Pd -1.28 -1.35 -1.86; Pd 1.28 1.35 -1.86; Pd 0.00 0.00 -4.01; Pd 0.00 3.72 -1.52; Pd 0.00 -3.72 -1.52"}, "other site 2": {"energy_over_the_lowest_site_eV": 0.0, "nearest_neighbours_A": "4 Pd at 2.63", "height_over_the_clean_slab's_outermost_atom_A": 1.82, "most_displaced_atom_of_the_slab": "Pd, by 1.30 Å, with its neighbours 1 Pd at 2.51, 1 Pd at 2.52, 1 Pd at 2.63, 1 Pd at 2.70, 1 Pd at 2.73, 1 Pd at 2.74, 1 Pd at 2.81, 1 Pd at 2.82 Å", "adatom's_Bader_charge_e": 0.04, "adatom's_Hirshfeld_moment_muB": 0.09, "cell's_moment_muB": 0.32, "change_in_the_work_function_eV": -0.32, "atoms_around_the_adatom_A": "Pd 0.00 0.00 0.00; Pd -1.28 1.35 -1.86; Pd -1.28 -1.35 -1.86; Pd 1.28 -1.35 -1.86; Pd 1.28 1.35 -1.86; Pd 0.00 0.00 -4.01; Pd 0.00 3.72 -1.51; Pd 0.00 -3.72 -1.52"}}, "clean_surface": {"work_function_eV": {"r²SCAN+rVV10": 5.31, "PBEsol": 5.36, "RPBE": 5.02}, "top_layer's_d_band_centre_from_the_Fermi_level_eV": {"r²SCAN+rVV10": {"Pd": -2.06}}}, "free_atom": {"moment_muB": {"r²SCAN+rVV10": 0.0, "PBEsol": 0.0, "RPBE": 0.0}}, "notes_on_the_results": {"doubts": ["The search in r²SCAN+rVV10 ended with a site or path that DFT hadn't converged and that might change a barrier.", "The search in r²SCAN+rVV10 stopped at its limit of paths or time, with rival routes untraced, so a barrier may be too high, and the direction that is called the easiest is only the easiest that was found.", "r²SCAN+rVV10 converged on a lower saddle than the one given, which the search's last paths don't include, so it may have missed a lower route.", "At the lowest site an atom far from the adatom has moved by 1.3 Å, so its energy probably depends on the cell's size.", "At the saddle of the hop in another direction an atom far from the adatom has moved by 0.7 Å, so its energy probably depends on the cell's size.", "At the other site 1 an atom far from the adatom has moved by 1.3 Å, so its energy probably depends on the cell's size.", "At the other site 2 an atom far from the adatom has moved by 1.3 Å, so its energy probably depends on the cell's size."]}, "run_times": ["r²SCAN+rVV10 relaxation of a bulk metal in the DFT code (1 atoms): 8 s on 8 vCPUs (AMD EPYC).", "r²SCAN+rVV10 relaxation of a clean slab (96 atoms): 616 s on 16 vCPUs (AMD EPYC).", "search for sites and paths on the learned potential PET-MAD-S v1.6.0 (97 atoms): 11,142 s on 8 vCPUs (AMD EPYC).", "r²SCAN+rVV10 single points that steer the search in the DFT code, 36 runs (97 atoms): 264 to 1,472 s each on 16 vCPUs (AMD EPYC, AMD EPYC 9755, Intel Xeon, Intel Xeon 6975P-C).", "search for sites and paths on the learned potential PET-MAD-S v1.6.0, corrected to the DFT points so far, 7 runs (97 atoms): 11,898 to 26,258 s each on 16 vCPUs (AMD EPYC, Intel Xeon).", "r²SCAN+rVV10 points that settle a minimum, and its search for lower states, in the DFT code, 2 runs (97 atoms): 804 to 1,421 s each on 16 vCPUs (Intel Xeon).", "r²SCAN+rVV10 points that settle a saddle, and its search for lower states, in the DFT code, 4 runs (97 atoms): 1,291 to 1,993 s each on 16 vCPUs (Intel Xeon).", "r²SCAN+rVV10 single points that steer the search in the DFT code, 42 runs (97 atoms): 14 to 37 s each on one H100.", "r²SCAN+rVV10 points that settle a minimum, and its search for lower states, in the DFT code, 4 runs (97 atoms): 46 to 90 s each on one H100.", "r²SCAN+rVV10 points that settle a saddle, and its search for lower states, in the DFT code, 20 runs (97 atoms): 57 to 194 s each on one H100.", "r²SCAN+rVV10 single point of a clean slab, with the search for lower states, in the DFT code (96 atoms): 891 s on 16 vCPUs (AMD EPYC).", "r²SCAN+rVV10 states of a free atom in the DFT code (1 atoms): 108 s on 8 vCPUs (AMD EPYC).", "r²SCAN+rVV10 single points for the adatom's vibrations in the DFT code, 2 runs (97 atoms): 42 to 56 s each on one H100.", "PBEsol relaxation of a bulk metal in the DFT code (1 atoms): 7 s on 8 vCPUs (AMD EPYC).", "PBEsol relaxation of a clean slab, 2 runs (96 atoms): 24 to 337 s each on 16 vCPUs (AMD EPYC).", "PBEsol single point of a clean slab, with the search for lower states, in the DFT code (96 atoms): 397 s on 16 vCPUs (Intel Xeon).", "PBEsol states of a free atom in the DFT code (1 atoms): 14 s on 8 vCPUs (AMD EPYC).", "PBEsol points that settle a minimum, and its search for lower states, in the DFT code, 3 runs (97 atoms): 33 to 36 s each on one H100.", "PBEsol points that settle a saddle, and its search for lower states, in the DFT code, 2 runs (97 atoms): 52 to 75 s each on one H100.", "RPBE relaxation of a bulk metal in the DFT code (1 atoms): 6 s on 8 vCPUs (AMD EPYC).", "RPBE relaxation of a clean slab, 2 runs (96 atoms): 24 to 312 s each on 16 vCPUs (AMD EPYC).", "RPBE single point of a clean slab, with the search for lower states, in the DFT code (96 atoms): 495 s on 16 vCPUs (Intel Xeon).", "RPBE states of a free atom in the DFT code (1 atoms): 18 s on 8 vCPUs (AMD EPYC).", "RPBE points that settle a minimum, and its search for lower states, in the DFT code, 3 runs (97 atoms): 46 to 51 s each on one H100.", "RPBE points that settle a saddle, and its search for lower states, in the DFT code, 2 runs (97 atoms): 62 to 79 s each on one H100.", "r²SCAN+rVV10 relaxation of a clean slab (96 atoms): 14 s on one H100.", "r²SCAN+rVV10 single point of a clean slab, with the search for lower states, in the DFT code (96 atoms): 35 s on one H100.", "PBEsol relaxation of a clean slab (96 atoms): 12 s on one H100.", "PBEsol single point of a clean slab, with the search for lower states, in the DFT code (96 atoms): 26 s on one H100.", "RPBE relaxation of a clean slab (96 atoms): 15 s on one H100.", "RPBE single point of a clean slab, with the search for lower states, in the DFT code (96 atoms): 29 s on one H100."]}